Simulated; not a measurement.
{"what": "Decomposition of SiF2 in the gas", "formula": "SiF2", "about": "The first step by which one uncharged molecule falls into two, in the gas, which competes with atomic layer deposition. Routes of several steps, chains of radicals, reactions between molecules and those on surfaces weren't searched, and any of them can be far faster. The molecule is a precursor, a co-reactant or a possible by-product of a cycle that deposits a conductor, and may never have been made. Formulas show which atoms are joined, and no multiple bonds.", "method": {"program": "The DFT code, in Gaussian basis sets, with all electrons and scalar relativity (X2C), but for the values that are marked as in plane waves.", "search": "The learned potential OrbMol-v2 searched each species' shapes, conformers and spins. It also ranked the breaking of every bond outside a ring, and the usual eliminations, in which an atom or group moves through a ring of up to six to another that then leaves. It sought the saddles of up to six with low products. DFT followed the loss of each ligand from a metal, and what the potential found likeliest of the rest. Retro-ene steps, those that break two bonds of a ring, and most within one alkyl group weren't searched.", "structures": "The lowest few forms of each low spin, and the saddles, were relaxed in PBE0-D3(BJ), which also gave the harmonic vibrations. That used x2c-TZVPPall on C and H, and the energies' basis on other atoms.", "energies": "Single points on those structures, each with a search for lower electronic states, in x2c-TZVPPall (quadruple zeta from K on) with added diffuse functions, and with no counterpoise correction. Open shells are unrestricted, and so is a singlet where that lowers it. Each species has the spin that is lowest in ωB97M-V, which is the main method, and a saddle has the molecule's. ωB97M(2) is a double hybrid, which can fail badly for a partly filled d shell.", "CCSD(T)": "On restricted Hartree–Fock orbitals, in x2c-TZVPPall, plus MP2's change on going to x2c-QZVPPall with added diffuse functions. Hf to Hg instead have cc-pwCVTZ-PP and cc-pwCVQZ-PP, with core potentials. The valence is correlated, with any shells just under it. It isn't extrapolated to a complete basis.", "plane_waves": "Four functionals that are used on metals' surfaces are shown for comparison, and enter no rate. They are PAW single points on the same structures and spins, with 10 Å or more between periodic images, and cutoffs centred on 510 or 570 eV. RPBE has no dispersion, and optB88-vdW is close kin to rev-vdW-DF2, so their agreement shows little.", "thermal_terms": "An ideal gas of rigid rotors with unscaled harmonic vibrations, in one conformer. The entropy of modes under about 100 cm⁻¹ is damped by Grimme's formula. All the methods share these terms, and the spin–orbit shift.", "charges_and_bond_orders": "Intrinsic charges come from the DFT code's own form of intrinsic atomic orbitals, and bond orders are Wiberg–Mayer indices in similar orbitals.", "rates": "A channel with a saddle has transition-state theory's rate, with no tunnelling. One without is a rough ceiling, as no path was calculated: the equilibrium constant, times the rate at which its products would rejoin at every collision of hard spheres 5 Å across. That ceiling and kT/h cap every channel. A barrier to rejoining, a change of spin or the need to line up can make the real rate lower by powers of ten. Each is then slowed to 100 Pa of N2 by Lindemann and Hinshelwood's formula, with strong collisions and harmonic states. They're forward rates alone, and an error of 10 kJ/mol changes one 8-fold at 300 °C. The shared entropies' error can be tenfold too, and isn't in the spread."}, "check_against_measurements": "On 36 measured main-group bond enthalpies (nearly all to H, halogens or alkyls, and none of them to Ga or In), ωB97M-V is off by a mean of 10 kJ/mol (3.1%), and passes the marks that were set beforehand. Against 5 measured rates of silanes' and aluminium alkyls' eliminations at high pressure, the rates were off by a mean factor of 18.1 in ωB97M-V, 19.8 in PBE0-D3(BJ) and 86.0 in r²SCAN-D4. As free-energy barriers, in ωB97M-V, 8 differences between them of over 0.2 eV (0.68 on average) were 29% off, and 100% had the right sign. So ωB97M-V missed our pass mark (tenfold, with differences under 50% off and 85% right in sign). No transition metal's rate was checked, nor the slowing at low pressure.", "searched": {"starts_of_the_molecule": 14, "channels_ranked_by_the_learned_potential": 1, "saddles_sought": 0, "saddles_that_it_found": 0}, "channels": [{"reaction": "SiF2 → SiF + F", "how": "a covalent bond breaks", "products_less_the_molecule": {"enthalpy_at_298_K_kJ_per_mol": {"ωB97M-V": 647.5, "PBE0-D3(BJ)": 621.4, "r²SCAN-D4": 633.5, "ωB97M(2)": 642.7, "CCSD(T)": 640.8}, "agreement": "They agree on its sign, and span 26 kJ/mol, or 4% of ωB97M-V's.", "the_same_in_plane_waves": {"rev-vdW-DF2": 655.9, "r²SCAN+rVV10": 639.8, "optB88-vdW": 650.2, "RPBE": 615.6}, "spin–orbit_shift_within_those_kJ_per_mol (only degenerate radicals' and atoms' first-order lowering)": -2.6, "PBE0-D3(BJ)_entropy_at_298_K_and_1_bar_J_per_mol_K": 128}, "ceiling_on_the_forward_rate_at_300_°C": {"log10_per_s_in_100_Pa_of_N2": {"ωB97M-V": -48.6, "PBE0-D3(BJ)": -46.3, "r²SCAN-D4": -47.4, "ωB97M(2)": -48.2, "CCSD(T)": -48.0}, "in_ωB97M-V": {"at_high_pressure": {"log10_per_s": -42.3, "Arrhenius_energy_kJ_per_mol": 647, "log10_of_the_prefactor_per_s": 16.7}, "log10_of_the_share_of_10_Pa_of_this_reactant_that_this_step_alone_would_split_at_equilibrium": -24.1}}}], "these_channels_together": {"conditions": "10 Pa of the vapour in 100 Pa of N2. In ωB97M-V at 300 °C the fastest is SiF2 → SiF + F, which has only a ceiling. It's for single molecules, with no oligomer counted.", "fastest_of_them_at_300_°C": "the same in every method", "log10_of_the_ceiling_on_the_forward_rate_per_s": {"100 °C": {"ωB97M-V": -80.0, "PBE0-D3(BJ)": -76.3, "r²SCAN-D4": -78.0, "ωB97M(2)": -79.3, "CCSD(T)": -79.0}, "200 °C": {"ωB97M-V": -61.0, "PBE0-D3(BJ)": -58.1, "r²SCAN-D4": -59.5, "ωB97M(2)": -60.5, "CCSD(T)": -60.2}, "300 °C": {"ωB97M-V": -48.6, "PBE0-D3(BJ)": -46.3, "r²SCAN-D4": -47.4, "ωB97M(2)": -48.2, "CCSD(T)": -48.0}, "400 °C": {"ωB97M-V": -40.0, "PBE0-D3(BJ)": -38.0, "r²SCAN-D4": -38.9, "ωB97M(2)": -39.6, "CCSD(T)": -39.5}}, "spread_across_methods_in_powers_of_ten": {"100 °C": 3.6, "200 °C": 2.8, "300 °C": 2.3, "400 °C": 2.0}, "°C_at_which_the_ceiling_on_the_forward_rate_reaches_0.01_per_s": {"ωB97M-V": "over 800", "PBE0-D3(BJ)": "over 800", "r²SCAN-D4": "over 800", "ωB97M(2)": "over 800", "CCSD(T)": "over 800"}, "°C_at_which_SiF2 → SiF + F_alone_would_split_1%_of_10_Pa_of_its_reactant_at_equilibrium": {"ωB97M-V": "over 800", "PBE0-D3(BJ)": "over 800", "r²SCAN-D4": "over 800", "ωB97M(2)": "over 800", "CCSD(T)": "over 800"}}, "species": [{"species": "SiF2", "spin_in_ωB97M-V": "singlet", "in_PBE0-D3(BJ)": {"bond_lengths_Å": {"Si–F": [1.6]}, "dipole_moment_D": 1.12, "highest_filled_level_eV": -8.38, "orbital_gap_eV": 6.16, "zero_point_energy_kJ_per_mol": 12.2, "entropy_at_298_K_J_per_mol_K": 257, "atoms_Å": "F 0.000 0.000 0.000; Si 1.590 -0.198 -0.012; F 1.700 -1.678 -0.615"}}, {"species": "F", "spin_in_ωB97M-V": "doublet"}, {"species": "SiF", "spin_in_ωB97M-V": "doublet", "in_PBE0-D3(BJ)": {"bond_lengths_Å": {"Si–F": [1.61]}, "atoms_Å": "F 0.000 0.000 0.000; Si -0.837 1.347 -0.287"}}], "relaxed_again_in_plane_waves": {"method": "From the same search, relaxed in rev-vdW-DF2 with the spin held, and with vibrations by finite differences. Its entropy is harmonic, at 1 bar, with softer modes raised to 50 cm⁻¹.", "species": [{"species": "SiF2", "in_rev-vdW-DF2": {"spin": "singlet", "entropy_at_298_K_J_per_mol_K": 258, "wavenumbers_cm⁻¹_(imaginary_as_negative)": "319 802 818"}}]}, "run_times": ["search over shapes, conformers and spins, with the learned potential OrbMol-v2, 2 runs (2 to 3 atoms): 8 to 16 s each on 4 vCPUs (Intel Xeon).", "rev-vdW-DF2 relaxations and vibrations in plane waves, in the DFT code (3 atoms): 118 s on 8 vCPUs (AMD EPYC).", "single points in four functionals in plane waves, in the DFT code, 4 runs (1 to 3 atoms): 44 to 210 s each on 8 vCPUs (AMD EPYC).", "PBE0-D3(BJ) relaxations and vibrations, in the DFT code, 3 runs (1 to 3 atoms): 5 to 30 s each on 4 vCPUs (AMD EPYC).", "single points in four functionals, with PBE0's charges and bond orders, in the DFT code, 3 runs (1 to 3 atoms): 7 to 22 s each on 4 vCPUs (AMD EPYC).", "survey of the ways to fall apart, with the learned potential OrbMol-v2 (3 atoms): 13 s on 4 vCPUs (AMD EPYC).", "CCSD(T) in a triple-zeta basis, and MP2 in a quadruple-zeta one, in the DFT code, 3 runs (1 to 3 atoms): 4 to 11 s each on 4 vCPUs (AMD EPYC)."]}